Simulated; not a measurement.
{"formula": "CrPS4", "space_group": "C2/m", "property": "band gap", "method": {"name": "HSE06, without phonons or spin–orbit coupling", "program": "dft", "known_error": "In our tests on 44 magnetic insulators of 3d metals, HSE06 missed the measured gap, mostly an edge of absorption, by 0.7 eV on average, and was usually too wide."}, "notes": ["Whether the gap is direct is judged in the zone of the magnetic cell, which is twice as large as the crystal's primitive cell and folds its bands.", "HSE06 can open a false gap in a magnetic chalcogenide, pnictide or intermetallic compound of V, Cr, Fe, Co or Ni that is really a metal, or make a real gap far too wide: in one of our tests three times the measured one.", "The remaining notes are on the crystal's structure and ground state.", "r²SCAN+rVV10 can choose the wrong magnetic order, or give one to a crystal that really has none."], "structure": {"cell": {"a": 10.878, "b": 7.267, "c": 6.15, "beta": 92.06}, "sites": [["Cr", "4g", 0, 0.2453, 0], ["P", "4i", 0.2024, 0, 0.8359], ["S", "4i", 0.1294, 0, 0.1457], ["S", "4i", 0.3935, 0, 0.8097], ["S", "8j", 0.1343, 0.2335, 0.7013]], "relaxed_in": "r²SCAN+rVV10", "starting_structure": "a measured one from the Crystallography Open Database"}, "values": {"band_gap_eV": 2.21, "gap_type": "direct", "least_direct_gap_eV": 2.21}, "measured": ["Measured: optical gap 1.4 eV (optical absorption edge)."], "ground_state": {"method": "r²SCAN+rVV10", "program": "dft", "energy_above_hull_meV_per_atom": 0, "band_gap_eV": 1.34, "magnetic_order": "antiferromagnetic"}, "notes_on_the_results": {"notes": ["The remaining notes are on the crystal's structure and ground state.", "The crystal's relaxation began in space group C2 with 12 atoms in the primitive cell, and ended within 0.03 Å of the higher symmetry of space group C2/m."]}, "run_times": {"this_property": ["HSE06 single point with band energies (24 atoms, 18 k-points, bands at 4 k-points, spin-polarised): 3.9 min on 16 vCPUs (AMD EPYC)."]}}